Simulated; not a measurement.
{"material": "amorphous Al₀.₈Pr₀.₂O₁.₅ on Si", "family": "amorphous insulators on silicon, germanium and other cubic channels", "design": {"channel": "Si", "host": "Al", "guest": "Pr", "share": 0.2, "nitrogen": 0}, "what": "one periodic stack of amorphous Al₀.₈Pr₀.₂O₁.₅ and Si(001), with two interfaces", "formula": "Al40Pr10O91Si88", "method": "A stack is periodic, with two abrupt interfaces on Si(001), and has no native oxide, interlayer, hydrogen or fixed charge. The insulator has just enough extra anions to take the electrons of the faces' cut bonds. The insulator was melted and quenched between the faces by the learned potential PET-MAD, with every mass set to 25 u, under restraints that keep the channel whole, its back bonds free of anions, the anions apart and the film unpolarised. Then r²SCAN relaxed it for up to about eight steps at one k-point, with the channel's inner planes held, and lined up the two sides by the potentials at their atoms. The insulator's edges are medians over 6 cells of the glass alone, which PET-MAD quenched and r²SCAN relaxed. They are from PBE0 with 1/ε∞ of exact exchange, in one snapshot of PET-MAD's zero-point and 300 K vibrations. The channel's edges are HSE06's at r²SCAN's lattice, with the valence edge raised as spin–orbit coupling raises r²SCAN's. The code is our DFT code, but for the channel's lattice and spin–orbit shift and the glass's ε∞, which are VASP's.", "check_against_measurements": {"summary": "This method failed its check, against internal photoemission from one group on 12 channels and photoemission from seven groups on silicon. Between channels, a change in the insulator's conduction edge over the channel's valence edge was 0.68 eV off (root mean square), where 0.5 was allowed and predicting no change gives 0.70. A change of insulator was 0.69 eV off for electrons, against 0.64, and 0.87 for holes, against 0.92. Without silica, both were about twice as far off as predicting no change. Against internal photoemission, the conduction edges of insulators other than silica lay 0.5 eV too low on silicon, on average, and 0.5 eV too high on germanium. Barriers for holes were 0.7 eV too high on average, and Al₂O₃'s and HfO₂'s on silicon 0.9 to 2.3 eV too high. Nine of the alloy channels weren't compared, SiGe among them. The channel's gap, which the barrier for electrons subtracts, is unchecked, as are the density, the permittivity and the bonds.", "properties": {}}, "known_limit": "Where our DFT code holds a lanthanide's 4f shell in the core, it uses pslibrary's PAW files with an added f projector. That projector was set by agreement with VASP, so a repeat in VASP isn't wholly independent.", "caveats": ["The potential feels no long-range field, and it sets where the ions near the interface end up, and so the interface's dipole. Melting eight pairs again in r²SCAN moved their mean barriers by up to 0.7 eV, and the standard errors leave that out.", "A stack has a gap if r²SCAN gives it over 0.3 eV at its one k-point. The others are averaged in, and the mean is unsound if they are the majority.", "The learned potential treated Pr as La. DFT has Pr with its 4f shell in the core, so the edges leave out any 4f levels.", "By our own rule, a cell is partly crystallised if its cations' strongest Bragg peak is over half a perfect crystal's. Glassy ones have 0.15 to 0.4 of it, and some lie between.", "The hybrid's gaps of these glasses can miss those of real films by about 2 eV either way. Silica's is 9.9 eV against a measured 8.9 (Afanas'ev and Stesmans, 2000)."], "why_null": "On silicon, melts by this potential put the conduction edges of Al₂O₃, AlN and ZrO₂ 0.9 to 1.7 eV below those from internal photoemission, so such melts' barriers are left null where the cations are mostly Al or mostly Zr.", "against_photoemission": "This very pair wasn't compared. In the check's Al₂O₃ on Si, the insulator's conduction edge over the channel's valence edge is 1.37 eV below the median of 4 series of measurements (whose values span 0.6 eV), and the barrier for holes is 1.87 eV above the median of 6 series of measurements (whose values span 1.0 eV). This design may miss by another amount.", "this_stack": {"electron_barrier_ev": null, "hole_barrier_ev": null, "r2scan_gap_at_one_k_point_ev": 1.02}, "mean_of_all_stacks": {"electron_barrier_ev": null, "hole_barrier_ev": null, "percent_with_a_gap": 100.0}, "partly_crystallised": false, "strongest_bragg_peak_of_the_cations": 0.138, "mean_atom_of_the_channel_faces": {"bonds_to_insulator_anions": 2.062, "bonds_to_insulator_cations": 0.062, "bonds_along_the_face": 0.0, "share_with_under_four_bonds": 0.0}, "largest_force_left_ev_angstrom": 0.119, "quench_ps": 14.7, "structure_from_learned_potential": {"lattice_angstrom": [[10.88, 0.0, 0.0], [0.0, 10.88, 0.0], [0.0, 0.0, 30.381]], "sites_fractional": [["Si", 0.0463, 0.0418, 0.4581], ["Si", 0.2492, 0.2428, 0.4389], ["Si", 0.9747, 0.4806, 0.4481], ["Si", 0.2604, 0.7721, 0.4476], ["Si", 0.4769, 0.9778, 0.453], ["Si", 0.7721, 0.2732, 0.4512], ["Si", 0.4488, 0.4494, 0.455], ["Si", 0.766, 0.7373, 0.4524], ["Si", 0.117, 0.3743, 0.4018], ["Si", 0.3822, 0.1155, 0.4007], ["Si", 0.122, 0.8858, 0.4055], ["Si", 0.3687, 0.6154, 0.4088], ["Si", 0.6174, 0.3724, 0.4082], ["Si", 0.8841, 0.1272, 0.4096], ["Si", 0.6275, 0.8662, 0.4104], ["Si", 0.8744, 0.6207, 0.4011], ["Si", 0.9964, 0.2463, 0.3581], ["Si", 0.249, 0.9981, 0.3573], ["Si", 0.0007, 0.7525, 0.3596], ["Si", 0.2467, 0.5007, 0.3591], ["Si", 0.5036, 0.2492, 0.3586], ["Si", 0.7514, 0.998, 0.3635], ["Si", 0.4992, 0.7453, 0.3624], ["Si", 0.7423, 0.497, 0.3594], ["Si", 0.125, 0.125, 0.3133], ["Si", 0.375, 0.375, 0.3133], ["Si", 0.125, 0.625, 0.3133], ["Si", 0.375, 0.875, 0.3133], ["Si", 0.625, 0.125, 0.3133], ["Si", 0.875, 0.375, 0.3133], ["Si", 0.625, 0.625, 0.3133], ["Si", 0.875, 0.875, 0.3133], ["Si", 0.0, 0.0, 0.2686], ["Si", 0.25, 0.25, 0.2686], ["Si", 0.0, 0.5, 0.2686], ["Si", 0.25, 0.75, 0.2686], ["Si", 0.5, 0.0, 0.2686], ["Si", 0.75, 0.25, 0.2686], ["Si", 0.5, 0.5, 0.2686], ["Si", 0.75, 0.75, 0.2686], ["Si", 0.125, 0.375, 0.2238], ["Si", 0.375, 0.125, 0.2238], ["Si", 0.125, 0.875, 0.2238], ["Si", 0.375, 0.625, 0.2238], ["Si", 0.625, 0.375, 0.2238], ["Si", 0.875, 0.125, 0.2238], ["Si", 0.625, 0.875, 0.2238], ["Si", 0.875, 0.625, 0.2238], ["Si", 0.0, 0.25, 0.1791], ["Si", 0.25, 0.0, 0.1791], ["Si", 0.0, 0.75, 0.1791], ["Si", 0.25, 0.5, 0.1791], ["Si", 0.5, 0.25, 0.1791], ["Si", 0.75, 0.0, 0.1791], ["Si", 0.5, 0.75, 0.1791], ["Si", 0.75, 0.5, 0.1791], ["Si", 0.125, 0.125, 0.1343], ["Si", 0.375, 0.375, 0.1343], ["Si", 0.125, 0.625, 0.1343], ["Si", 0.375, 0.875, 0.1343], ["Si", 0.625, 0.125, 0.1343], ["Si", 0.875, 0.375, 0.1343], ["Si", 0.625, 0.625, 0.1343], ["Si", 0.875, 0.875, 0.1343], ["Si", 0.9987, 0.001, 0.0925], ["Si", 0.2471, 0.2556, 0.0881], ["Si", 0.999, 0.4974, 0.0877], ["Si", 0.2505, 0.7532, 0.0903], ["Si", 0.5003, 0.0015, 0.0866], ["Si", 0.7494, 0.2522, 0.0911], ["Si", 0.4946, 0.505, 0.0932], ["Si", 0.749, 0.7532, 0.0879], ["Si", 0.1252, 0.3793, 0.0399], ["Si", 0.3789, 0.1376, 0.0426], ["Si", 0.1216, 0.8802, 0.0482], ["Si", 0.3751, 0.6258, 0.0474], ["Si", 0.6205, 0.3829, 0.0514], ["Si", 0.8816, 0.1308, 0.0498], ["Si", 0.6314, 0.8827, 0.0403], ["Si", 0.8713, 0.623, 0.0433], ["Si", 0.013, 0.2302, 1.0], ["Si", 0.2253, 0.0274, 0.0063], ["Si", 0.0252, 0.7284, 0.0053], ["Si", 0.2526, 0.5116, 0.9982], ["Si", 0.4785, 0.3016, 0.0026], ["Si", 0.7669, 0.0207, 0.0005], ["Si", 0.5198, 0.7249, 0.0034], ["Si", 0.7223, 0.511, 0.0029], ["O", 0.8048, 0.6434, 0.8633], ["O", 0.1771, 0.6359, 0.7806], ["Al", 0.237, 0.4151, 0.8549], ["O", 0.2414, 0.8354, 0.8191], ["O", 0.309, 0.5648, 0.856], ["O", 0.5655, 0.6385, 0.691], ["O", 0.8483, 0.5678, 0.5714], ["O", 0.086, 0.8215, 0.7433], ["Al", 0.6605, 0.6206, 0.8392], ["O", 0.4389, 0.5549, 0.5908], ["O", 0.6137, 0.1218, 0.6412], ["Al", 0.8559, 0.8304, 0.6815], ["O", 0.3597, 0.4947, 0.7211], ["Al", 0.8158, 0.4114, 0.5932], ["O", 0.6283, 0.7015, 0.572], ["Al", 0.2848, 0.5822, 0.6086], ["Al", 0.5383, 0.855, 0.8639], ["O", 0.5396, 0.1324, 0.8456], ["Al", 0.7453, 0.3547, 0.8494], ["O", 0.8779, 0.7044, 0.7207], ["O", 0.1052, 0.1764, 0.7971], ["O", 0.7319, 0.2432, 0.8906], ["O", 0.0697, 0.6262, 0.8668], ["Al", 0.7852, 0.6124, 0.7562], ["O", 0.0111, 0.6078, 0.6452], ["O", 0.3731, 0.4015, 0.9907], ["Al", 0.2325, 0.1594, 0.7637], ["Al", 0.705, 0.8307, 0.5946], ["Al", 0.0353, 0.9734, 0.7254], ["O", 0.1788, 0.5594, 0.563], ["Al", 0.5141, 0.1321, 0.7897], ["O", 0.1159, 0.1197, 0.9859], ["Al", 0.4029, 0.6364, 0.6968], ["Al", 0.1384, 0.4076, 0.5826], ["O", 0.3598, 0.7922, 0.5688], ["O", 0.7873, 0.933, 0.5613], ["O", 0.6703, 0.6849, 0.7861], ["Pr", 0.5543, 0.8528, 0.7405], ["O", 0.0145, 0.3087, 0.6824], ["Al", 0.2784, 0.0689, 0.6741], ["Al", 0.346, 0.2192, 0.6039], ["O", 0.976, 0.1203, 0.8746], ["O", 0.9995, 0.7593, 0.5566], ["O", 0.4924, 0.0293, 0.5032], ["O", 0.2751, 0.9638, 0.9608], ["O", 0.1412, 0.6356, 0.9987], ["O", 0.9155, 0.0591, 0.7532], ["O", 0.3559, 0.0782, 0.7872], ["O", 0.5646, 0.8657, 0.622], ["Al", 0.407, 0.3264, 0.7087], ["O", 0.3629, 0.7529, 0.7348], ["O", 0.195, 0.7511, 0.4957], ["O", 0.4484, 0.7583, 0.9577], ["O", 0.8205, 0.7701, 0.6295], ["O", 0.0851, 0.5102, 0.7217], ["O", 0.2133, 0.7595, 0.9061], ["O", 0.7862, 0.2461, 0.6042], ["Al", 0.3337, 0.8393, 0.9311], ["O", 0.2538, 0.5353, 0.9433], ["O", 0.6953, 0.1312, 0.9756], ["O", 0.2071, 0.4571, 0.6355], ["O", 0.0299, 0.5459, 0.4914], ["Al", 0.0282, 0.6543, 0.7469], ["Al", 0.7666, 0.0631, 0.7287], ["O", 0.1604, 0.4129, 0.8045], ["O", 0.9226, 0.5744, 0.7869], ["O", 0.8613, 0.8269, 0.4778], ["O", 0.4134, 0.9845, 0.6861], ["Al", 0.6875, 0.263, 0.653], ["O", 0.7356, 0.9196, 0.7036], ["O", 0.7097, 0.6404, 0.4873], ["O", 0.4835, 0.4912, 0.504], ["O", 0.3481, 0.6875, 0.6464], ["Pr", 0.6267, 0.1397, 0.5539], ["Al", 0.1097, 0.6251, 0.9294], ["Al", 0.9322, 0.673, 0.6027], ["Pr", 0.4273, 0.1567, 0.9039], ["O", 0.3692, 0.3396, 0.8761], ["O", 0.9009, 0.8864, 0.8764], ["Al", 0.9875, 0.3679, 0.9114], ["Pr", 0.4578, 0.5104, 0.9102], ["O", 0.6611, 0.9266, 0.8885], ["Pr", 0.7868, 0.0525, 0.8469], ["O", 0.9414, 0.2623, 0.954], ["O", 0.3435, 0.3395, 0.4646], ["O", 0.4102, 0.0671, 0.5942], ["O", 0.7496, 0.4232, 0.9612], ["Al", 0.3347, 0.965, 0.833], ["O", 0.1772, 0.0585, 0.7217], ["O", 0.5125, 0.2688, 0.757], ["O", 0.7176, 0.2109, 0.4948], ["O", 0.1624, 0.1424, 0.4682], ["O", 0.6694, 0.4395, 0.5587], ["O", 0.127, 0.3177, 0.8842], ["O", 0.8998, 0.4079, 0.8607], ["Al", 0.9122, 0.8831, 0.5273], ["O", 0.3639, 0.8763, 0.464], ["O", 0.6297, 0.4661, 0.8498], ["O", 0.0037, 0.5063, 0.9366], ["Al", 0.2224, 0.4711, 0.7551], ["Pr", 0.0461, 0.9601, 0.9187], ["O", 0.0017, 0.7524, 0.9521], ["Al", 0.9346, 0.5643, 0.8464], ["O", 0.6242, 0.6211, 0.9841], ["Al", 0.098, 0.6541, 0.5242], ["O", 0.3478, 0.2221, 0.6646], ["O", 0.9668, 0.9458, 0.6749], ["Al", 0.6674, 0.3177, 0.7472], ["O", 0.2354, 0.0713, 0.8663], ["Al", 0.5059, 0.4404, 0.5574], ["Al", 0.7104, 0.5898, 0.5405], ["O", 0.9863, 0.3829, 0.5983], ["Al", 0.1135, 0.1755, 0.8543], ["O", 0.7604, 0.2906, 0.7956], ["Al", 0.7128, 0.2694, 0.9466], ["O", 0.1811, 0.0544, 0.6296], ["O", 0.2031, 0.2616, 0.5794], ["O", 0.2658, 0.3019, 0.7409], ["O", 0.8733, 0.3795, 0.4661], ["O", 0.4819, 0.8917, 0.8117], ["Al", 0.2091, 0.6896, 0.8479], ["O", 0.7214, 0.474, 0.7351], ["O", 0.4659, 0.2975, 0.5774], ["Pr", 0.2902, 0.9533, 0.5403], ["O", 0.0201, 0.9956, 0.5097], ["Pr", 0.7813, 0.7754, 0.9228], ["Pr", 0.9727, 0.3108, 0.7579], ["Al", 0.4769, 0.7236, 0.5986], ["Al", 0.2321, 0.7807, 0.7644], ["O", 0.7525, 0.2205, 0.7084], ["O", 0.5596, 0.6981, 0.8743], ["Al", 0.6432, 0.5009, 0.6825], ["O", 0.8575, 0.9451, 0.9682], ["O", 0.6455, 0.0525, 0.7683], ["O", 0.7476, 0.4365, 0.6466], ["O", 0.5423, 0.2938, 0.9524], ["Pr", 0.0093, 0.1646, 0.6232], ["Al", 0.0597, 0.463, 0.664], ["O", 0.5584, 0.3603, 0.6837], ["O", 0.4043, 0.9198, 0.8877], ["Al", 0.5019, 0.0092, 0.6386]]}, "structure_after_r2scan": {"lattice_angstrom": [[10.88, 0.0, 0.0], [0.0, 10.88, 0.0], [0.0, 0.0, 30.381]], "sites_fractional": [["Si", 0.0483, 0.0406, 0.4559], ["Si", 0.2496, 0.2424, 0.4368], ["Si", 0.974, 0.479, 0.4437], ["Si", 0.2596, 0.7719, 0.445], ["Si", 0.4762, 0.9756, 0.4509], ["Si", 0.7724, 0.2709, 0.4484], ["Si", 0.4508, 0.4489, 0.4525], ["Si", 0.767, 0.7361, 0.4489], ["Si", 0.1177, 0.3725, 0.3998], ["Si", 0.3831, 0.1149, 0.3999], ["Si", 0.1219, 0.8854, 0.4039], ["Si", 0.3686, 0.6142, 0.408], ["Si", 0.617, 0.3711, 0.4069], ["Si", 0.8851, 0.1252, 0.4084], ["Si", 0.6271, 0.8661, 0.4094], ["Si", 0.8745, 0.6202, 0.3981], ["Si", 0.9959, 0.2448, 0.357], ["Si", 0.2494, 0.9983, 0.3566], ["Si", 0.0012, 0.7529, 0.3581], ["Si", 0.247, 0.5003, 0.3582], ["Si", 0.5033, 0.2488, 0.3577], ["Si", 0.7516, 0.9977, 0.3627], ["Si", 0.4985, 0.7451, 0.3616], ["Si", 0.7411, 0.4953, 0.3581], ["Si", 0.125, 0.125, 0.3133], ["Si", 0.375, 0.375, 0.3133], ["Si", 0.125, 0.625, 0.3133], ["Si", 0.375, 0.875, 0.3133], ["Si", 0.625, 0.125, 0.3133], ["Si", 0.875, 0.375, 0.3133], ["Si", 0.625, 0.625, 0.3133], ["Si", 0.875, 0.875, 0.3133], ["Si", 0.0, 0.0, 0.2686], ["Si", 0.25, 0.25, 0.2686], ["Si", 0.0, 0.5, 0.2686], ["Si", 0.25, 0.75, 0.2686], ["Si", 0.5, 0.0, 0.2686], ["Si", 0.75, 0.25, 0.2686], ["Si", 0.5, 0.5, 0.2686], ["Si", 0.75, 0.75, 0.2686], ["Si", 0.125, 0.375, 0.2238], ["Si", 0.375, 0.125, 0.2238], ["Si", 0.125, 0.875, 0.2238], ["Si", 0.375, 0.625, 0.2238], ["Si", 0.625, 0.375, 0.2238], ["Si", 0.875, 0.125, 0.2238], ["Si", 0.625, 0.875, 0.2238], ["Si", 0.875, 0.625, 0.2238], ["Si", 0.0, 0.25, 0.1791], ["Si", 0.25, 0.0, 0.1791], ["Si", 0.0, 0.75, 0.1791], ["Si", 0.25, 0.5, 0.1791], ["Si", 0.5, 0.25, 0.1791], ["Si", 0.75, 0.0, 0.1791], ["Si", 0.5, 0.75, 0.1791], ["Si", 0.75, 0.5, 0.1791], ["Si", 0.125, 0.125, 0.1343], ["Si", 0.375, 0.375, 0.1343], ["Si", 0.125, 0.625, 0.1343], ["Si", 0.375, 0.875, 0.1343], ["Si", 0.625, 0.125, 0.1343], ["Si", 0.875, 0.375, 0.1343], ["Si", 0.625, 0.625, 0.1343], ["Si", 0.875, 0.875, 0.1343], ["Si", 0.9997, 0.0006, 0.0914], ["Si", 0.2477, 0.2551, 0.0874], ["Si", 0.9998, 0.4971, 0.0867], ["Si", 0.2511, 0.7524, 0.0894], ["Si", 0.5017, 0.001, 0.0857], ["Si", 0.7504, 0.2509, 0.0903], ["Si", 0.4957, 0.5036, 0.0921], ["Si", 0.7494, 0.7524, 0.087], ["Si", 0.1277, 0.3789, 0.0382], ["Si", 0.3789, 0.1372, 0.0409], ["Si", 0.1227, 0.879, 0.0459], ["Si", 0.3754, 0.6249, 0.0456], ["Si", 0.6217, 0.3805, 0.0493], ["Si", 0.8819, 0.13, 0.0478], ["Si", 0.6326, 0.8812, 0.038], ["Si", 0.8708, 0.6217, 0.0413], ["Si", 0.0149, 0.2287, 0.9978], ["Si", 0.2269, 0.0267, 0.0036], ["Si", 0.0255, 0.7271, 0.0022], ["Si", 0.2564, 0.5107, 0.9948], ["Si", 0.4795, 0.3008, 0.9997], ["Si", 0.7706, 0.0186, 0.9973], ["Si", 0.5205, 0.7231, 0.0009], ["Si", 0.721, 0.5089, 0.9997], ["O", 0.8088, 0.6376, 0.8602], ["O", 0.1875, 0.6236, 0.7736], ["Al", 0.2439, 0.4125, 0.8517], ["O", 0.2491, 0.8265, 0.8151], ["O", 0.3147, 0.5632, 0.8538], ["O", 0.5775, 0.6286, 0.6858], ["O", 0.8521, 0.5598, 0.5658], ["O", 0.0958, 0.8125, 0.7392], ["Al", 0.6646, 0.614, 0.8362], ["O", 0.4478, 0.5384, 0.5889], ["O", 0.6274, 0.1112, 0.6367], ["Al", 0.8628, 0.8196, 0.6773], ["O", 0.3688, 0.4827, 0.7164], ["Al", 0.8244, 0.4001, 0.5864], ["O", 0.6325, 0.6904, 0.568], ["Al", 0.2928, 0.5922, 0.5998], ["Al", 0.5409, 0.8483, 0.8621], ["O", 0.545, 0.1257, 0.8411], ["Al", 0.7505, 0.3492, 0.8451], ["O", 0.8861, 0.6949, 0.7167], ["O", 0.1093, 0.1669, 0.7912], ["O", 0.7356, 0.2397, 0.8872], ["O", 0.0755, 0.6257, 0.8623], ["Al", 0.7942, 0.6038, 0.7527], ["O", 0.0104, 0.594, 0.64], ["O", 0.3811, 0.4071, 0.986], ["Al", 0.2386, 0.1498, 0.7584], ["Al", 0.7085, 0.8202, 0.5904], ["Al", 0.0445, 0.9628, 0.7195], ["O", 0.1851, 0.5539, 0.5554], ["Al", 0.5204, 0.1221, 0.7853], ["O", 0.1162, 0.1175, 0.9827], ["Al", 0.415, 0.6245, 0.6937], ["Al", 0.1476, 0.405, 0.577], ["O", 0.3514, 0.7524, 0.5686], ["O", 0.7863, 0.9249, 0.5566], ["O", 0.6764, 0.6759, 0.7819], ["Pr", 0.5651, 0.8401, 0.7391], ["O", 0.0247, 0.3031, 0.6735], ["Al", 0.2873, 0.0565, 0.6682], ["Al", 0.3547, 0.2058, 0.599], ["O", 0.981, 0.1193, 0.8705], ["O", 0.0004, 0.7532, 0.553], ["O", 0.4926, 0.0208, 0.5019], ["O", 0.2761, 0.9675, 0.9568], ["O", 0.1409, 0.6338, 0.9928], ["O", 0.9257, 0.0555, 0.7449], ["O", 0.3621, 0.0678, 0.7819], ["O", 0.568, 0.8549, 0.6172], ["Al", 0.4156, 0.3157, 0.7039], ["O", 0.3763, 0.7418, 0.7317], ["O", 0.1942, 0.7539, 0.4933], ["O", 0.4473, 0.7564, 0.9552], ["O", 0.8235, 0.7603, 0.6252], ["O", 0.0895, 0.4973, 0.7182], ["O", 0.2133, 0.7609, 0.9041], ["O", 0.7977, 0.2339, 0.5988], ["Al", 0.3344, 0.8403, 0.9289], ["O", 0.2563, 0.5328, 0.9397], ["O", 0.6992, 0.1274, 0.9713], ["O", 0.2124, 0.4621, 0.6285], ["O", 0.0312, 0.5484, 0.4855], ["Al", 0.0369, 0.6444, 0.744], ["Al", 0.7733, 0.0532, 0.7241], ["O", 0.1759, 0.4009, 0.8003], ["O", 0.9304, 0.5688, 0.784], ["O", 0.8644, 0.825, 0.4738], ["O", 0.4232, 0.975, 0.6823], ["Al", 0.7007, 0.2531, 0.6484], ["O", 0.7417, 0.9096, 0.6989], ["O", 0.7118, 0.6364, 0.4831], ["O", 0.4895, 0.4867, 0.5015], ["O", 0.3614, 0.6776, 0.6439], ["Pr", 0.6341, 0.1264, 0.5512], ["Al", 0.1111, 0.6232, 0.9272], ["Al", 0.9334, 0.6634, 0.5983], ["Pr", 0.4291, 0.1509, 0.8997], ["O", 0.3741, 0.337, 0.8737], ["O", 0.9025, 0.8848, 0.8724], ["Al", 0.9919, 0.3612, 0.9069], ["Pr", 0.461, 0.5064, 0.9086], ["O", 0.6615, 0.9217, 0.8872], ["Pr", 0.7855, 0.0507, 0.8462], ["O", 0.9465, 0.261, 0.9511], ["O", 0.3437, 0.3407, 0.4618], ["O", 0.4254, 0.0537, 0.59], ["O", 0.7459, 0.4216, 0.9572], ["Al", 0.3407, 0.9589, 0.8289], ["O", 0.1838, 0.0514, 0.7149], ["O", 0.5207, 0.2572, 0.7519], ["O", 0.7209, 0.2053, 0.4917], ["O", 0.1614, 0.1434, 0.4658], ["O", 0.6767, 0.4275, 0.5533], ["O", 0.1316, 0.3138, 0.8794], ["O", 0.9044, 0.4018, 0.8563], ["Al", 0.9151, 0.8778, 0.5238], ["O", 0.3624, 0.8756, 0.4617], ["O", 0.6341, 0.4593, 0.8454], ["O", 0.0042, 0.504, 0.9296], ["Al", 0.2312, 0.4609, 0.7509], ["Pr", 0.0453, 0.9604, 0.9169], ["O", 0.9997, 0.7507, 0.9486], ["Al", 0.9401, 0.5594, 0.8441], ["O", 0.6233, 0.6189, 0.9797], ["Al", 0.0992, 0.6508, 0.52], ["O", 0.3583, 0.2108, 0.6592], ["O", 0.9773, 0.9297, 0.6694], ["Al", 0.6746, 0.3098, 0.7426], ["O", 0.2413, 0.0685, 0.8608], ["Al", 0.5131, 0.4276, 0.5541], ["Al", 0.713, 0.5794, 0.5356], ["O", 0.9927, 0.3685, 0.5843], ["Al", 0.118, 0.1719, 0.8489], ["O", 0.7688, 0.2829, 0.791], ["Al", 0.7116, 0.2665, 0.9433], ["O", 0.2, 0.0422, 0.6203], ["O", 0.2131, 0.258, 0.5758], ["O", 0.2728, 0.2906, 0.7347], ["O", 0.8717, 0.38, 0.4621], ["O", 0.49, 0.8844, 0.809], ["Al", 0.2165, 0.6899, 0.8476], ["O", 0.7335, 0.4648, 0.7302], ["O", 0.4757, 0.2808, 0.5711], ["Pr", 0.2994, 0.9326, 0.542], ["O", 0.0236, 0.9919, 0.5074], ["Pr", 0.7857, 0.7724, 0.9193], ["Pr", 0.9764, 0.2944, 0.7502], ["Al", 0.4862, 0.7074, 0.5983], ["Al", 0.2426, 0.7692, 0.7604], ["O", 0.7619, 0.2116, 0.7044], ["O", 0.5645, 0.691, 0.8719], ["Al", 0.6555, 0.4906, 0.6775], ["O", 0.8611, 0.944, 0.9643], ["O", 0.6539, 0.0416, 0.7646], ["O", 0.7572, 0.4239, 0.6406], ["O", 0.5408, 0.2862, 0.949], ["Pr", 0.0228, 0.1656, 0.6144], ["Al", 0.0742, 0.4596, 0.6608], ["O", 0.5696, 0.3502, 0.6795], ["O", 0.4057, 0.9147, 0.8842], ["Al", 0.5143, 0.9998, 0.636]]}, "definitions": "The barrier for holes is the channel's valence edge less the insulator's, and that for electrons is the insulator's conduction edge less the channel's. By our own rule, the glass's valence edge passes over one filled level for every 20 anions, which in oxides usually puts it 0.2 to 0.7 eV under the highest, and with nitrogen can put it further. Its conduction edge passes over up to as many empty levels that are spread over fewer than ten atoms.", "run_times": ["r²SCAN and HSE06 on the channel's crystal in our DFT code (8 atoms): 26 s on 16 vCPUs (Intel Xeon).", "melt, quench and vibrations of the glass with PET-MAD, 6 runs (115 atoms): 1,001 to 2,831 s each on 4 vCPUs (AMD EPYC, Intel Xeon).", "r²SCAN relaxation of the glass in our DFT code, 6 runs (115 atoms): 110 to 371 s each on 16 vCPUs (AMD EPYC, Intel Xeon).", "levels of the glass in our DFT code, once with HSE06 and twice with dielectric-dependent PBE0, 6 runs (115 atoms): 184 to 453 s each on 16 vCPUs (AMD EPYC, Intel Xeon).", "melt and quench of the insulator on the channel with PET-MAD, 10 runs (229 atoms): 848 to 2,642 s each on 16 vCPUs (AMD EPYC).", "r²SCAN relaxation of the stack in our DFT code, 10 runs (229 atoms): 116 to 246 s each on 16 vCPUs (AMD EPYC, Intel Xeon)."]}